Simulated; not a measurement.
{"formula": "Tl2ScInF6", "space_group": "R-3", "property": "effective masses", "method": {"name": "r²SCAN without spin–orbit coupling or phonons, as the bare bands' conductivity masses, averaged over each edge's carriers at 300 K", "program": "The DFT code and BoltzTraP2 26.3.1", "known_error": "Without spin–orbit coupling, masses in compounds of Tl, Pb, Bi, Po or At can be far off, and in our tests on two lead chalcogenides were about four times the measured ones or more."}, "notes": ["A carrier's mass is the harmonic mean over directions.", "The distance to the next band is the least at one k-point, among the states within 0.1 eV of the edge.", "Spin–orbit coupling on its heavy atoms can change the masses markedly.", "Coordinates of k are in the reciprocal axes of the conventional cell.", "The remaining notes are on the crystal's structure and ground state.", "The gap of a halide in r²SCAN is typically 25 to 35% too narrow, by our tests.", "With spin–orbit coupling a gap in r²SCAN is usually too narrow, so it needn't be nearer the real one than the gap without."], "values": {"electron_mass_mₑ": 0.7, "electron_masses_by_direction_mₑ": {"in the ab plane": 0.91, "along c": 0.47}, "electron_density_of_states_mass_mₑ": 2.3, "effective_density_of_conduction_states_at_300_K_per_cm3": 8.5e+19, "conduction_bottom_at": "near k = (0.75, −0.53, 0.44)", "distance_to_the_next_conduction_band_eV": 0.73, "hole_mass_mₑ": 2.4, "hole_masses_by_direction_mₑ": {"in the ab plane": 2.8, "along c": 1.8}, "hole_density_of_states_mass_mₑ": 2.4, "effective_density_of_valence_states_at_300_K_per_cm3": 9.6e+19, "valence_top_at": "Γ", "distance_to_the_next_valence_band_eV": 1.94}, "structure": {"cell": {"a": 6.652, "c": 14.488}, "sites": [["Tl", "6c", 0, 0, 0.2462], ["Sc", "3a", 0, 0, 0], ["In", "3b", 0, 0, 0.5], ["F", "18f", 0.0463, 0.2646, 0.0829]], "relaxed_in": "r²SCAN", "starting_structure": "a calculated one from the Alexandria database"}, "ground_state": {"method": "r²SCAN", "program": "dft", "energy_above_hull_meV_per_atom": 53, "magnetic_order": "none"}, "run_times": {"this_property": ["r²SCAN single point with band energies, 2 runs (10 atoms, 4×4×4 k-mesh): 9 s (bands at 1 k-point) and 18 s (bands at 60 k-points) on 4 vCPUs (Intel Xeon).", "r²SCAN single point with band energies, 4 runs (10 atoms, 4×4×4 k-mesh): from 11 s to 16 s (both of those: bands at 320 k-points) on 16 vCPUs (Intel Xeon), summing to 54 s.", "BoltzTraP2, band interpolation and Boltzmann transport (10 atoms, 2 bands, 563 irreducible k-points): 9 s on 4 vCPUs (Intel Xeon).", "Together these used 17 vCPU-minutes."]}}